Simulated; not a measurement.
{"formula": "BaZn2Al4", "space_group": "Cmmm", "property": "plasma frequency and Fermi velocity", "method": {"name": "r²SCAN", "program": "The DFT code and BoltzTraP2 26.3.1", "known_error": "In our tests on 28 metals, its plasma frequencies missed the measured ones by 13% in the median and were mostly too high, most of all in the magnets Fe and FeSn, at 1.7 and 2.6 times the measured."}, "notes": ["BoltzTraP2 interpolated the bands from 12208 irreducible k-points. The sums over the Fermi surface are at 300 K, without spin–orbit coupling. The plasma frequency is Drude's, unscreened. All electrons are taken to have one mean free path λ, which isn't calculated. Correlations that make electrons heavier are left out."], "values": {"plasma_frequency_eV": 5.77, "rms_fermi_velocity_1e5_m_per_s": 8.14, "resistivity_times_mean_free_path_1e-16_ohm_m2": 13.2, "lowest_plasma_frequency_eV": 3.89, "highest_plasma_frequency_eV": 6.61, "resistivity_times_mean_free_path_along_best_axis_1e-16_ohm_m2": 10.5, "resistivity_times_mean_free_path_along_worst_axis_1e-16_ohm_m2": 25.1}, "structure": {"cell": {"a": 4.365, "b": 15.158, "c": 4.32}, "sites": [["Ba", "2a", 0, 0, 0], ["Zn", "4j", 0, 0.4092, 0.5], ["Al", "4i", 0, 0.3081, 0], ["Al", "4j", 0, 0.1894, 0.5]], "relaxed_in": "r²SCAN", "starting_structure": "a calculated one from the Alexandria database"}, "ground_state": {"method": "r²SCAN", "program": "dft", "energy_above_hull_meV_per_atom": 55, "magnetic_order": "none"}, "notes_on_the_results": {"notes": ["The plasma frequency is 6.61 eV along a, 6.41 along c and 3.89 along b, with a root mean square of 5.77. On their own k-mesh, these sums have 0.39 states per eV and atom at the Fermi level.", "The resistivity times λ is 10.5 × 10⁻¹⁶ Ω m² along a, 10.8 along c and 25.1 along b, with a harmonic mean of 13.2."]}, "run_times": {"this_property": ["r²SCAN single point with band energies (7 atoms, 336 k-points, bands at 102 k-points): 10 s on 4 vCPUs (AMD EPYC).", "r²SCAN single point with band energies, 14 runs (7 atoms, 336 k-points): from 7 s (bands at 320 k-points) to 25 s (bands at 3,052 k-points) on 16 vCPUs (AMD EPYC), summing to 3.6 min.", "BoltzTraP2, band interpolation and Boltzmann transport, 4 runs (7 atoms, 5 bands): from 13 s (102 irreducible k-points) to 36 s (1,616 irreducible k-points) on 4 vCPUs (AMD EPYC), summing to 82 s.", "BoltzTraP2, band interpolation and Boltzmann transport, 2 runs (7 atoms, 5 bands): 70 s (4,684 irreducible k-points) and 9.8 min (12,208 irreducible k-points) on 32 vCPUs (AMD EPYC).", "Together these used 7.0 vCPU-hours."]}}